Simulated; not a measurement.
{"formula": "Bi2S3", "space_group": "Pnma", "property": "an insulator's onset of absorption, refractive index and limiting solar efficiency", "method": {"name": "an absorption spectrum, starting from the crystal as relaxed in r²SCAN+rVV10", "program": "dft", "settings": {"gap": "G0W0", "wavelength": 589, "thickness": 500}, "run_in": "r²SCAN+rVV10", "by_quantity": ["optical gap: r²SCAN+rVV10 with independent particles and G₀W₀'s gap, where absorption reaches 1 per μm", "band gap: G₀W₀ from r²SCAN", "birefringence: r²SCAN+rVV10 with independent particles and G₀W₀'s gap, at long wavelengths; in size", "electronic permittivity: r²SCAN+rVV10 with independent particles and G₀W₀'s gap; a mean over directions", "refractive index: r²SCAN+rVV10 with independent particles and G₀W₀'s gap, at long wavelengths; a mean over directions"], "in_general": "Direct transitions are summed as independent particles, usually on r²SCAN's bands, and all are moved by one shift, to the chosen method's least direct gap. Excitons, local fields, phonons and spin–orbit coupling are left out. Abbe numbers are typically a quarter too high, and absorption near the edge is often only half the measured. The DFT code gives the shifted dielectric function and the gap's transitions, from few k-points, since it interpolates by k·p theory. Our own scripts work out the absorption, indices, Kane energy and a film's limiting efficiency under NREL's ASTM G173 spectrum.", "caveats": ["A shift to G₀W₀'s gap, with no excitons to draw the absorption back down, tends to make the index and its dispersion too low, most where the gap is wide."]}, "notes": ["A shift to G₀W₀'s gap, with no excitons to draw the absorption back down, tends to make the index and its dispersion too low, most where the gap is wide. Our tests of the index and the Abbe number were with HSE06's gap."], "values": {"photon_energy_at_which_absorption_reaches_1_per_μm_in_eV": 2.18, "height_of_the_onset_of_absorption_above_the_band_gap_in_eV": 0.2, "Kane_energy_of_the_transition_across_the_least_direct_gap_in_eV": 0.16, "spread_of_the_onset_of_absorption_between_polarisations_in_eV": 0.31, "absorption_coefficient_at_589_nm_in_per_μm": 0.56, "limiting_solar_efficiency_of_a_film_500_nm_thick_in_%": 18.2, "refractive_index_at_589_nm": 4.14, "refractive_index_at_589_nm_if_that_lies_below_the_direct_gap": null, "long-wave_refractive_index_by_independent_particles": 3.42, "electronic_permittivity_by_independent_particles": 11.71, "birefringence_at_589_nm": 0.522, "birefringence_at_589_nm_if_that_lies_below_the_direct_gap": null, "long-wave_birefringence_by_independent_particles": 0.284, "Abbe_number": null, "band_gap_by_G₀W₀_to_which_the_spectrum_is_moved_in_eV": 1.98}, "structure": {"cell": {"a": 11.361, "b": 3.987, "c": 11.076}, "sites": [["Bi", "4c", 0.0132, 0.25, 0.1742], ["Bi", "4c", 0.3393, 0.25, 0.9672], ["S", "4c", 0.0491, 0.25, 0.6286], ["S", "4c", 0.2141, 0.25, 0.3067], ["S", "4c", 0.3784, 0.25, 0.5573]], "relaxed_in": "r²SCAN+rVV10", "starting_structure": "a measured one from the Crystallography Open Database"}, "notes_on_the_results": {"notes": ["Optical spectrum by independent particles, in the DFT code with r²SCAN+rVV10, without excitons, local fields, phonons or spin–orbit coupling. Every transition is moved up by 0.37 eV, which makes the least direct gap the same as in G₀W₀ from r²SCAN, 2.01 eV. The band gap in G₀W₀ from r²SCAN is 1.98 eV, and without phonons nothing is absorbed between the two.", "The transition across r²SCAN+rVV10's least direct gap, at a point near k = (0, 0, 0.18), is weak: its Kane energy 2|p|²/m is 0.16 eV, as a mean over polarisations (0.47 along a, 0.00 along b and 0.00 along c). The first one at that point whose mean Kane energy is 1 eV or more lies 0.28 eV higher.", "Averaged over polarisations, absorption reaches 1 per μm (10⁴ cm⁻¹) at 2.18 eV, which is 0.20 eV above the band gap of 1.98 eV, and 10 per μm at 2.44 eV. At 589 nm (2.10 eV) it is 0.56 per μm.", "Some polarisation reaches 1 per μm at 2.06 eV, and at 2.37 eV all of them do, a spread of 0.31 eV. By axis, it is first reached at 2.06 eV along a, 2.37 eV along b and 2.17 eV along c.", "Up to 9 eV, the mean ε₂ has a peak of 25 at 4.0 eV.", "With the ions held, the mean permittivity is 11.71 in the static limit, for a long-wave index of 3.42 and a birefringence of 0.284. At 589 nm the mean refractive index is 4.14 (3.84 along a, 4.20 along b and 4.36 along c), with a birefringence of 0.522. That photon's energy lies above the direct gap, so the index there is the real part of a complex one, and can change fast with the wavelength. The mean index rises by 0.7807 from 656 to 486 nm, for an Abbe number of 4.0, which doesn't count, since the crystal absorbs at or near those wavelengths.", "Sunlight (AM1.5G) offers 15.1 mA/cm² above the band gap of 1.98 eV, of which a film 500 nm thick on a mirror, with no reflection at its front, absorbs 11.8. With only the radiative loss of a perfect absorber with that gap, the film's efficiency would be 18.2%.", "Local fields would lower the index and the absorption most for light polarised perpendicular to its layers. With Bi, spin–orbit coupling could lower the edge by anything from almost nothing to about 1.2 eV, depending on which states form it, and any change that the coupling has been found to make in this crystal's gap is a guide to how much. If p, d or f levels of Bi form a band edge, spin–orbit coupling mixes them, which can brighten a weak or forbidden transition, though not one that parity forbids, and can shrink the spread between polarisations."]}, "run_times": {"this_calculation": ["G₀W₀@r²SCAN quasiparticle energies with their ground state, 3 runs (20 atoms): from 3.9 min (2 k-points, 1,235 bands, 100 eV screening cutoff) to 39 min (2 k-points, 1,354 bands, 105 eV screening cutoff) on 4 vCPUs, summing to 51 min.", "G₀W₀@r²SCAN quasiparticle energies with their ground state, 2 runs (20 atoms): 13 min (12 k-points, 1,235 bands, 100 eV screening cutoff) and 20 min (2 k-points, 2,543 bands, 165 eV screening cutoff) on 16 vCPUs (Intel Xeon).", "G₀W₀@r²SCAN quasiparticle energies with their ground state (20 atoms, 2 k-points, 4,904 bands, 260 eV screening cutoff): 19 min on 60 vCPUs (Intel Xeon).", "r²SCAN+rVV10 single point with band energies (20 atoms, 20 k-points, bands at 4 k-points): 15 s on 4 vCPUs (AMD EPYC).", "r²SCAN+rVV10 single point with independent-particle optics, 2 runs (20 atoms, 32 k-points): 46 s (1 k-point for the optics, 35 empty bands) and 7.6 min (92 empty bands) on 4 vCPUs.", "Together these used 32 vCPU-hours."]}}